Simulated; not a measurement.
{"formula": "RhAsS", "space_group": "P2_13", "property": "band gap under pressure", "method": {"name": "r²SCAN, from cells of slightly less and more volume with the shape and atoms relaxed, at 0 K", "program": "dft", "known_error": "In our tests of r²SCAN on nine mostly stiff crystals without moments, the gap's dE/d ln V was on average 1.0 eV from the measured one and its dE/dP 7 meV per GPa, though a soft crystal's error per GPa can be many times that."}, "notes": ["The remaining notes are on the crystal's structure and ground state.", "The gap in r²SCAN is typically 20 to 30% too narrow, by our tests."], "values": {"gap_slope_with_pressure_meV_per_GPa": 20.5, "gap_slope_with_log_volume_eV": -3.19, "least_direct_gap_slope_with_log_volume_eV": -1.9, "hydrostatic_bulk_modulus_GPa": 155}, "structure": {"cell": {"a": 5.808}, "sites": [["Rh", "4a", 0.2526, 0.2526, 0.2526], ["As", "4a", 0.6347, 0.6347, 0.6347], ["S", "4a", 0.8628, 0.8628, 0.8628]], "relaxed_in": "r²SCAN", "starting_structure": "a calculated one from the Materials Project"}, "ground_state": {"method": "r²SCAN", "program": "dft", "energy_above_hull_meV_per_atom": 7, "band_gap_eV": 1.42, "magnetic_order": "none"}, "notes_on_the_results": {"notes": ["With 2% less and more volume (steps of 0.02 in ln V), and the shape and atoms relaxed, the pressure changes by +3.26 and −2.95 GPa, which is a bulk modulus of 155 GPa.", "The r²SCAN gap changes by +65 meV when squeezed and by −63 meV when stretched, so dE/d ln V is −3.19 eV and dE/dP is 20.5 meV per GPa.", "The least direct gap changes by +37 meV when squeezed and by −38 meV when stretched, so its dE/d ln V is −1.90 eV and its dE/dP is 12.2 meV per GPa.", "The remaining notes are on the crystal's structure and ground state.", "The crystal lies 7 meV per atom above another structure of this formula, one built by analogy with a form of CoAsS, in space group Pca2_1."]}, "run_times": {"this_property": ["r²SCAN relaxation in a fixed cell, 3 runs (12 atoms, 250 k-points): from 8 s (3 steps) to 13 s (4 steps) on 16 vCPUs (AMD EPYC), summing to 30 s.", "r²SCAN single point with band energies, 3 runs (12 atoms, 54 k-points): from 13 s (bands at 33 k-points) to 16 s (bands at 34 k-points) on 4 vCPUs (AMD EPYC), summing to 43 s.", "Together these used 11 vCPU-minutes."]}}